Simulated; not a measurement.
{"formula": "Ag3Ni2O4", "space_group": "P6_3/mmc", "property": "altermagnetism and spin splitting", "method": {"name": "r²SCAN+U (U = 2.4 eV on Ni)", "program": "dft", "known_error": "Its classing of a given order agreed with a second analysis for all 137 antiferromagnets in our tests, so it is as sure as the calculated order and structure."}, "notes": ["These values belong to the calculated collinear order, which may well not be the real one, and another order would have others.", "The remaining notes are on the crystal's structure and ground state.", "r²SCAN+U can choose the wrong magnetic order, or give one to a crystal that really has none."], "caution": "The crystal's structure or ground state is in some doubt; see the notes after the results.", "values": {"is_altermagnet": false, "largest_spin_moment_within_a_sphere_μB": 1.33, "best_other_order_less_best_altermagnet_meV_per_magnetic_atom": -15}, "structure": {"cell": {"a": 2.953, "c": 27.931}, "sites": [["Ag", "2c", "1/3", "2/3", 0.25], ["Ag", "4f", "1/3", "2/3", 0.0405], ["Ni", "4f", "1/3", "2/3", 0.6411], ["O", "4e", 0, 0, 0.1029], ["O", "4f", "1/3", "2/3", 0.1765]], "relaxed_in": "r²SCAN+U (U = 2.4 eV on Ni)", "starting_structure": "a measured one from the Crystallography Open Database"}, "ground_state": {"method": "r²SCAN+U", "program": "dft", "energy_above_hull_meV_per_atom": 20, "magnetic_order": "antiferromagnetic", "kind_of_order_is_decided_in_this_method": false}, "notes_on_the_results": {"notes": ["In the calculated order, spins are parallel out to 7.95 Å, and opposed in all of the Ni–Ni pairs at 8.06 Å and in none at 8.48 Å. The real crystal's pattern can be another.", "It isn't an altermagnet, since an inversion takes one spin's atoms to the other's, which makes the two spins' bands the same at every k-point. Of the orders that were searched, the best altermagnet lies 15 meV per Ni higher. That compares the best order of each sort on the structure and k-points of the search's rougher runs, and so leaves out what each gains by relaxing.", "The remaining notes are on the crystal's structure and ground state.", "The magnetic order is undecided, since the lowest states are too close to rank with confidence.", "The crystal comes out as a metal with its U, which suits insulators: a U favours moments, and an order of charges or orbitals that would open a gap can be missed."]}}